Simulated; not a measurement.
{"reaction": "AlF3(PMe3) → AlF3 + PMe3", "what": "Loss of PMe3 from trifluoro(trimethylphosphine)aluminium as a neutral molecule, in the gas", "ligands": {"PMe3": "trimethylphosphine"}, "about": "Each species is calculated as one uncharged molecule in vacuum, in its lowest form found, whatever its form in a real solid, liquid or vapour. Molecules are chosen to fill series, and some have never been made.", "series": ["Loss of PMe3 from MF3(PMe3) as a neutral molecule, in the gas", "Loss of L from AlF3L as a neutral molecule, in the gas", "Loss of PMe3 from Al(PMe3)Z3 as a neutral molecule, in the gas"], "method": {"program": "The DFT code, in Gaussian basis sets, with all electrons and scalar relativity (X2C).", "structures": "Shapes, conformers and spins were searched with the learned potential OrbMol-v2. The lowest few of each spin were then relaxed in PBE0-D3(BJ), which also gave the harmonic vibrations. That used x2c-TZVPPall on C and H, and the energies' basis on other atoms.", "energies": "Single points on those structures, each with a search for lower electronic states, in x2c-TZVPPall (quadruple zeta from K on) with added diffuse functions, and with no counterpoise correction. Open shells are unrestricted, and so is a singlet where that lowers it. Each species has the spin that is lowest in ωB97M-V, which is the main method. ωB97M(2) is a double hybrid.", "CCSD(T)": "On restricted Hartree–Fock orbitals, in x2c-TZVPPall, plus MP2's change on going to x2c-QZVPPall with added diffuse functions. Hf to Hg instead have cc-pwCVTZ-PP and cc-pwCVQZ-PP, with core potentials. The valence is correlated, with any shells just under it, and the rest is frozen. It isn't extrapolated to a complete basis.", "thermal_terms": "An ideal gas at 1 bar, of rigid rotors with PBE0-D3(BJ)'s unscaled harmonic vibrations. The entropy of modes under about 100 cm⁻¹ is damped by Grimme's formula. Only one conformer counts, so entropies and free energies of floppy molecules are rough. All the methods share these terms, and the spin–orbit shift.", "charges_and_bond_orders": "Intrinsic charges and spin populations come from the DFT code's own form of intrinsic atomic orbitals, and bond orders are Wiberg–Mayer indices in similar orbitals.", "spin_orbit_coupling": "Only degenerate radicals' first-order lowering is counted, from their PBE0 orbitals, or for a free atom from the DFT code's built-in PBE atom."}, "check_against_measurements": "On 25 measured binding enthalpies of neutral ligands (mostly CO on transition metals, and amines and ethers on group 13), ωB97M-V is off by a mean of 13 kJ/mol (12%), and misses the marks that were set beforehand. Its changes between like molecules are 52% off, and 23 of the 27 clear ones have the right sign. The other methods' mean errors are PBE0-D3(BJ) 14% (a miss), r²SCAN-D4 17% (a miss), ωB97M(2) 27% (a miss), CCSD(T) 9.9% on 18. CCSD(T)'s leaves out 2 cases with a free Cu atom or opposed spins, withheld by a rule made after this check showed that such values can be far off.", "check_of_the_search": "Of 139 random reactions that were searched again, with 2.5 times the effort and other random starts, 0 of 263 species and 2 of 32 saddles came out over 4 kJ/mol lower. The largest fall in a barrier was 41 kJ/mol (13%). The reaction enthalpies moved by a mean of 0.1 kJ/mol (0.04%). That leaves out 1 whose repeat hadn't ended.", "products_less_reactants": {"enthalpy_at_298_K_kJ_per_mol": {"ωB97M-V": 142.5, "PBE0-D3(BJ)": 156.4, "r²SCAN-D4": 154.0, "ωB97M(2)": 142.8, "CCSD(T)": 139.4}, "agreement": "The 5 values agree on its sign. They span 17 kJ/mol, or 12% of ωB97M-V's.", "its_parts_kJ_per_mol": {"ωB97M-V electronic energy": 149.5, "spin–orbit shift": 0.0, "PBE0-D3(BJ) zero-point energy": -5.4, "heating to 298 K": -1.6}, "PBE0-D3(BJ)_entropy_at_298_K_J_per_mol_K": 147, "ωB97M-V_Gibbs_energy_at_1_bar_kJ_per_mol": {"298 K": 99, "500 K": 66, "700 K": 34}, "D3(BJ)_dispersion's_part_of_PBE0's_value_kJ_per_mol": 12.3}, "the_broken_bond_in_PBE0-D3(BJ)": {"ligand": "PMe3", "distances_Å": {"Al–P": 2.419}, "bond_order": 0.57, "relaxed_force_constant_N_per_m": 111, "ligand's_intrinsic_charge_e": 0.42, "ligand's_Bader_charge_e": 0.11, "electronic_energy_to_part_the_unrelaxed_fragments_kJ_per_mol": 214, "their_relaxation_afterwards_kJ_per_mol": {"the rest": -36, "the ligand": -15}}, "ceilings_on_the_rate": {"method": "A rough ceiling, as no path was searched: the equilibrium constant, times the rate at which the two products would rejoin if every collision of hard spheres 5 Å across did so, and at most kT/h. A barrier to rejoining, a change of spin or the need to line up makes the real rate lower, perhaps by powers of ten. It's the forward rate alone, in the high-pressure limit, so a small molecule at a reactor's pressure can be far slower, and a surface far faster. The rates aren't checked against measurements, and an error of 10 kJ/mol changes one 8-fold at 300 °C. The methods share their entropies, whose error can be tenfold too, and isn't in the spread.", "200 °C": {"log10_of_the_rate_per_s": {"ωB97M-V": 2.0, "PBE0-D3(BJ)": 0.5, "r²SCAN-D4": 0.7, "ωB97M(2)": 2.0, "CCSD(T)": 2.3}, "spread_across_methods_in_powers_of_ten": 1.9, "in_ωB97M-V": {"set_by": "the products' parting", "ΔH_kJ_per_mol": 140, "log10_of_the_prefactor_of_exp(−ΔH/RT)_per_s": 17.4}}, "300 °C": {"log10_of_the_rate_per_s": {"ωB97M-V": 4.8, "PBE0-D3(BJ)": 3.5, "r²SCAN-D4": 3.7, "ωB97M(2)": 4.7, "CCSD(T)": 5.0}, "spread_across_methods_in_powers_of_ten": 1.5, "in_ωB97M-V": {"set_by": "the products' parting", "ΔH_kJ_per_mol": 138, "log10_of_the_prefactor_of_exp(−ΔH/RT)_per_s": 17.4}}, "400 °C": {"log10_of_the_rate_per_s": {"ωB97M-V": 6.7, "PBE0-D3(BJ)": 5.6, "r²SCAN-D4": 5.8, "ωB97M(2)": 6.7, "CCSD(T)": 6.9}, "spread_across_methods_in_powers_of_ten": 1.3, "in_ωB97M-V": {"set_by": "the products' parting", "ΔH_kJ_per_mol": 137, "log10_of_the_prefactor_of_exp(−ΔH/RT)_per_s": 17.3}}}, "species": [{"species": "AlF3(PMe3)", "name": "trifluoro(trimethylphosphine)aluminium", "formula": "C3H9AlF3P", "spin": "singlet", "starts_relaxed": {"by the learned potential": 32, "by DFT, until clearly higher": 2}, "in_PBE0-D3(BJ)": {"bonds_to_the_centre": [{"ligand": "F", "count": 3, "distances_Å": {"Al–F": 1.662}, "bond_order": 0.6, "relaxed_force_constant_N_per_m": 406, "ligand's_intrinsic_charge_e": -0.63}, {"ligand": "PMe3", "count": 1, "distances_Å": {"Al–P": 2.419}, "bond_order": 0.57, "relaxed_force_constant_N_per_m": 111, "ligand's_intrinsic_charge_e": 0.42}], "angles_degrees": {"F–Al–F": [116], "F–Al–P": [101, 102]}, "centre's_charge_e": {"intrinsic": 1.48, "Bader": 2.53}, "dipole_moment_D": 7.65, "highest_filled_level_eV": -8.52, "orbital_gap_eV": 7.91, "zero_point_energy_kJ_per_mol": 321.1, "entropy_at_298_K_J_per_mol_K": 446, "strongest_harmonic_infrared_bands_[cm⁻¹,km/mol]": [[283, 81], [405, 117], [657, 81], [851, 89], [860, 196]], "atoms_Å": "Al 0.000 0.000 0.000; F -1.431 -0.208 0.819; F 0.087 1.333 -0.990; F 1.383 -0.378 0.840; C -1.483 -1.634 -2.777; P -0.097 -1.794 -1.621; C -0.281 -3.431 -0.868; C 1.387 -1.899 -2.655; H -1.398 -0.683 -3.303; H -1.494 -2.452 -3.498; H -2.417 -1.630 -2.215; H -1.193 -3.448 -0.272; H -0.326 -4.213 -1.628; H 0.564 -3.615 -0.205; H 1.517 -0.957 -3.187; H 1.312 -2.717 -3.373; H 2.255 -2.053 -2.014"}}, {"species": "AlF3", "name": "aluminium trifluoride", "formula": "AlF3", "spin": "singlet", "starts_relaxed": {"by the learned potential": 16, "by DFT, until clearly higher": 3}, "in_PBE0-D3(BJ)": {"bonds_to_the_centre": [{"ligand": "F", "count": 3, "distances_Å": {"Al–F": 1.629}, "bond_order": 0.67, "relaxed_force_constant_N_per_m": 509, "ligand's_intrinsic_charge_e": -0.6}], "angles_degrees": {"F–Al–F": [120]}, "centre's_charge_e": {"intrinsic": 1.81, "Bader": 2.57}, "dipole_moment_D": 0.0, "highest_filled_level_eV": -11.77, "orbital_gap_eV": 10.07, "zero_point_energy_kJ_per_mol": 20.3, "entropy_at_298_K_J_per_mol_K": 278, "strongest_harmonic_infrared_bands_[cm⁻¹,km/mol]": [[246, 67], [298, 140], [957, 382]], "atoms_Å": "Al 0.000 0.000 0.000; F 0.322 0.973 -1.266; F 1.155 -0.307 1.106; F -1.477 -0.667 0.160"}}, {"species": "PMe3", "name": "trimethylphosphine", "formula": "C3H9P", "smiles": "CP(C)C", "spin": "singlet"}], "run_times": ["search over shapes, conformers and spins, with the learned potential OrbMol-v2, 3 runs (4 to 17 atoms): 17 to 84 s each on 4 vCPUs (AMD EPYC).", "PBE0-D3(BJ) relaxations and vibrations, in the DFT code (17 atoms): 152 s on 8 vCPUs (AMD EPYC).", "single points in four functionals, with PBE0's charges and bond orders, in the DFT code (17 atoms): 72 s on 8 vCPUs (AMD EPYC).", "PBE0-D3(BJ) relaxations and vibrations, in the DFT code, 2 runs (4 to 13 atoms): 23 to 30 s each on 4 vCPUs (AMD EPYC).", "single points in four functionals, with PBE0's charges and bond orders, in the DFT code, 2 runs (4 to 13 atoms): 12 to 56 s each on 4 vCPUs (AMD EPYC).", "CCSD(T) in a triple-zeta basis, and MP2 in a quadruple-zeta one, in the DFT code, 2 runs (13 to 17 atoms): 18 to 291 s each on 16 vCPUs (AMD EPYC).", "CCSD(T) in a triple-zeta basis, and MP2 in a quadruple-zeta one, in the DFT code (4 atoms): 7 s on 4 vCPUs (AMD EPYC).", "PBE0-D3(BJ) single points of the two unrelaxed fragments, in the DFT code (4 atoms): 9 s on 4 vCPUs (AMD EPYC)."]}